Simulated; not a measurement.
{"formula": "CsBa2Mn2H11", "space_group": "I4/mmm", "property": "magnetic ground state among collinear orders", "method": {"name": "r²SCAN", "program": "dft", "known_error": "On metals of V to Ni other than oxides and halides in our tests, it told rightly whether a magnet has a net moment or is an antiferromagnet in 82 of 96, made strong magnets' net moments 14% too large on average, and gave moments to 13 of 22 that have no magnetic order. Its competing phases and elements may have used any of our builds. Put on one zero, their energies agreed within 0.13 meV per atom in nine of ten, but about one magnetic run in fifty ended in another state."}, "notes": ["The moments are spins alone, and a site's is that within a sphere whose radius is about 0.4 of its atom's shortest bond.", "A label such as H1 counts that element's sites, in the structure's order.", "The polarisation is averaged over about 0.1 eV.", "r²SCAN can give a metal moments that are too large, or that the real one lacks, and can choose the wrong order."], "caution": "Some of these results are doubtful; see the notes after them.", "values": {"magnetic_order": "ferromagnetic", "kind_of_order_is_decided_in_this_method": true, "net_moment_μB_per_formula_unit": 8.0, "magnetisation_T": 0.37, "site_moments_μB": {"Ba": 0.03, "Mn": 2.98, "H1": -0.04}, "spin_polarisation_at_fermi_level_percent": 100, "whole_band_gap_of_the_insulating_spin_eV": 3.56, "list_of_orders": [{"order": "parallel spins", "energy_meV_per_magnetic_atom": 0}, {"order": "spins opposed in none of the Mn–Mn pairs at 3.52 Å, 1/4 at 5.61 Å and half at 5.91 Å", "energy_meV_per_magnetic_atom": 20}, {"order": "spins opposed in none of the Mn–Mn pairs at 3.52 Å, half at 5.61 Å and half at 5.91 Å", "energy_meV_per_magnetic_atom": 41}, {"order": "spins opposed in none of the Mn–Mn pairs at 3.52 Å, half at 5.61 Å and all at 5.91 Å", "energy_meV_per_magnetic_atom": 50}, {"order": "spins opposed in all of the Mn–Mn pairs at 3.52 Å, none at 5.61 Å and none at 5.91 Å", "energy_meV_per_magnetic_atom": 117}]}, "structure": {"cell": {"a": 5.906, "c": 14.531}, "sites": [["Cs", "2a", 0, 0, 0], ["Ba", "4d", 0, 0.5, 0.25], ["Mn", "4e", 0, 0, 0.3789], ["H", "2b", 0, 0, 0.5], ["H", "4e", 0, 0, 0.2549], ["H", "16m", 0.2061, 0.2061, 0.3679]], "relaxed_in": "r²SCAN", "starting_structure": "a calculated one, made by putting other elements into a structure from the Materials Project or the Crystallography Open Database and relaxing it with the learned potential PET-OMat"}, "ground_state": {"method": "r²SCAN", "program": "dft", "energy_above_hull_meV_per_atom": 35}, "notes_on_the_results": {"notes": ["By their coarse meshes of k-points, the list's energies can be several meV off.", "This is the lowest state found from ten collinear starts. The list's distances and energies, per Mn, are from rougher runs with fewer k-points, on the structure relaxed from parallel spins. With the two compared states relaxed and with the full k-points, the best other state of short period (spins opposed in none of the pairs at 3.52 Å, half at 5.61 Å and half at 5.91 Å) lies 37 meV per Mn higher. An order that turns over less often, as with two layers up and two down, or unevenly, as with one spin in four, lies closer to parallel spins, at +18.7 meV per Mn with the full k-points, but isn't counted as the best other state. The list leaves out further states, from +106 up.", "It is a half-metal, with its gap in the minority spin.", "The ground state's bands, in r²SCAN, touch or overlap only slightly, and that functional can close a real gap."]}}